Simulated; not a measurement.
{"formula": "TiAt2", "space_group": "P-3m1", "property": "electric field gradients and quadrupole couplings", "method": {"name": "r²SCAN+rVV10", "program": "dft", "known_error": "In our tests on 74 crystals, none a known magnet or with a U, 83 quadrupole couplings lay typically 10% from the measured ones, but small ones can be far off, and in four salts with nearly degenerate d orbitals Fe's Mössbauer splittings were mostly 1.6 to 3 times too large."}, "notes": ["The gradients are for atoms at rest. Vzz is the tensor's principal value of largest size. A coupling is the size of eQVzz/h, for the isotope's tabulated quadrupole moment Q (Stone, IAEA, INDC(NDS)-0833, 2021).", "Spin–orbit coupling is left out, which can move the gradients at and beside At. In our tests it moved some heavy elements' by next to nothing, and Bi's in Bi₂Se₃ by over half.", "We haven't compared a gradient at At with measurement, so the known error doesn't cover it.", "The gradients are those of the magnetic state, whose order, uneven filling of the orbitals or slight distortion can give a site a gradient or an asymmetry that the structure's symmetry forbids. Where it makes a site's atoms differ, the largest is given. An NQR line leaves out the hyperfine field of that order, which would split it.", "The remaining notes are on the crystal's structure and ground state.", "Nearly all the compounds of At from which the hull is built are copies of like elements' compounds, so a missing competing phase is likelier than usual.", "Spin–orbit coupling, left out unless a result names it, is strong in At. In our r²SCAN tests it raised four astatides' formation energies by 0.2 eV per At atom, lowered KAtF₄'s by as much, and narrowed the astatides' gaps by up to 0.9 eV.", "A non-collinear magnetic order, of which none was calculated, may be lower.", "Without a U, the gap in r²SCAN+rVV10 of a compound with moments on an open d shell can be several times too narrow.", "r²SCAN+rVV10 can choose the wrong magnetic order, or give one to a crystal that really has none."], "caution": "The crystal's structure or ground state is in some doubt; see the notes after the results.", "structure": {"cell": {"a": 4.233, "c": 6.988}, "sites": [["Ti", "1a", 0, 0, 0], ["At", "2d", "1/3", "2/3", 0.2485]], "relaxed_in": "r²SCAN+rVV10", "starting_structure": "a guess, made by putting other elements into another crystal's structure, with its cell estimated from like compounds, by learned potentials and a fit to DFT's volumes"}, "values": {"sites": {"Ti": {"Vzz_1e21_V_per_m2": 3.68, "asymmetry": 0.52, "Vzz_axis": "at 52° to its shortest bond (to At)", "isotope": "49Ti", "quadrupole_coupling_size_MHz": 22.0, "highest_NQR_line_MHz": 4.58}, "At": {"Vzz_1e21_V_per_m2": 3.26, "asymmetry": 0.73}}}, "ground_state": {"method": "r²SCAN+rVV10", "program": "dft", "energy_above_hull_meV_per_atom": 0, "magnetic_order": "antiferromagnetic"}, "notes_on_the_results": {"notes": ["The remaining notes are on the crystal's structure and ground state.", "In its magnetic order, a distortion strains the crystal by up to 0.2%, which is averaged out in the structure that is given."]}, "run_times": {"this_property": ["r²SCAN+rVV10 single point with electric field gradients (6 atoms, 288 k-points, spin-polarised): 23 s on 16 vCPUs (Intel Xeon)."]}}